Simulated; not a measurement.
{"film": "amorphous In–Ga oxide (In:Ga = 1:5)", "defect": "an oxygen vacancy", "method": "Plane-wave PAW DFT in VASP 6.6.1, with the potentials In_d, Ga_d_GW, Zn, O and H, at 450 eV, in a periodic amorphous cell of about 72 metal atoms, made self-consistent at the one k-point (¼, ¼, ¼). Each run begins with a rough one in PBEsol, which in a charged cell gives a BRMIX warning, as it starts from neutral atoms. Every run is a single point at a structure that r²SCAN relaxed in our DFT code, in a cell that a learned potential had quenched. A defect's structure is a minimum from a search about one site. It needn't be the lowest there, nor its charge the stable one. The cell has one defect for about 100 O, and a uniform background cancels any charge. Its O are matched to the perfect film's by the least movement, which also names any vacant site, and a distance from the defect is from the nearest of that site and its H. r²SCAN and LAK are meta-GGAs, and HSE06 is a screened hybrid. A shift is a core electron's binding energy, as XPS sees it, less its element's mean in the perfect cell. An initial-state shift has no hole, and is that of the depth of r²SCAN's 1s level, for the metals too. A shift with the hole comes from the cost in total energy of taking an electron from one atom's O 1s, In 3d, Ga 2p or Zn 2p shell and out of the cell, while the valence electrons relax, without spin, and the atoms and the other core electrons are held. That cost less the 1s level's depth is set against its mean over eight O, or two atoms of that metal, drawn at random from the perfect cell, and the difference is added to the initial-state shift. A defect's cell is aligned with the perfect one on the levels of the half of the atoms that lie furthest from the defect. The atoms described are any hydroxyl's O, the nearest metal to any H on metal and, where electrons are trapped, the nearby metal or pair of metals whose spheres gain most s electrons in r²SCAN. Beside an H, those must also match the metals that hold the electrons in our DFT code. If that leaves no O or no metal, the most changed one is added, which is that within 4 Å whose 1s level the defect moves most, up or down. In, Ga and Zn count as bonded to O within 2.65, 2.35 and 2.5 Å, and to H within 2.45, 2.2 and 2.25, and H to O within 1.3.", "film's_making": "The film is modelled by 8 cubic, periodic and stoichiometric cells of 180 atoms, with no surface and no hydrogen of their own. A learned potential cooled each from a melt, at 10 K/ps from 1,900 to 700 K, at no pressure. r²SCAN relaxed the cells to zero pressure, though a cube keeps a shear stress of about 1 GPa, and aged them: it put a vacancy (neutral, and +2) or a proton at each O, or a hydride beside each metal atom, relaxed, undid that and relaxed again, and kept any form that was over 0.04 eV lower with no O–O or metal–metal bond. A wider search can still find lower ones. A sputtered or ALD film isn't made so, and its structure may differ.", "known_errors": "An initial-state shift can have the wrong sign beside a defect: in our first 450 or so defects, r²SCAN's hole added 0.4 to 1.0 eV at a hydroxyl, and took 0.3 to 1.0 eV from a metal with trapped electrons, 0.2 ± 0.1 from a hydride's metal and 0.1 ± 0.2 from an O beside a vacancy. Beside a charged defect that was alone, with no free carriers, the shifts would be roughly 0.2 eV higher for each positive charge and lower for each negative one, which can be 100% of them, and that isn't added. The few drawn atoms leave the zero of the shifts with a hole unsure by about 0.04 eV, or 8% of a shift of 0.5 eV. In five defects' cells, a cutoff of 600 eV or four k-points moved r²SCAN's shifts by at most 0.01 eV, or 2% of their mean size. Between gases, such shifts were within about 5% of those of PySCF with all electrons, though each metal had only two or three gases. No larger cell was tried, and no second code has repeated a film.", "lab_check": "Against hydroxyls' measured O 1s shifts in eight crystalline hydroxides and oxyhydroxides, r²SCAN's were 14% (0.16 eV) off on average, mostly too small, which passes our bar of 25%. LAK's and HSE06's were 12% off. In amorphous InGaZnO₄, ZnGa₂O₄ and ZnAl₂O₄, seven separations of O 1s from a metal's line, less the same in that metal's own oxide, were 92% (0.23 eV) off in r²SCAN, which misses that bar, though the sources themselves scatter by 0.1 to 0.3 eV. The shifts of metal–metal bonds in GaSe and InSe had the right sign and were 33% too small, but are too few for a test. No shift at a vacancy or a hydride was checked.", "series": "XPS shifts: oxygen vacancies in amorphous In–Ga oxide (In:Ga = 1:5)", "cell": {"name": "cell 8, site 131, from a later search", "atoms_with_no_defect": "In12 Ga60 O108", "side_Å": 12.98, "film's_density_g/cm³": 5.5}, "charge": "+2", "metals_about_the_vacant_site_in_the_perfect_film": "Ga2", "atoms_within_4_Å_of_the_defect_or_described_below,_by_their_numbers_in_this_cell,_xyz_in_Å": "the vacant site: 0.00 0.00 0.00; O 145: -0.66 -1.28 0.61; Ga 27: 2.35 0.23 -1.35; Ga 48: -1.45 -0.93 2.13; O 96: -1.86 0.90 1.87; Ga 55: -1.27 -2.55 -0.45; Ga 40: -2.39 1.60 0.19; O 122: 1.59 1.86 -1.63; O 142: -0.36 -2.19 -1.98; O 77: 2.98 -0.17 0.26; O 104: -1.21 2.85 -0.32; Ga 30: 0.34 3.12 -1.20; O 85: -3.32 0.22 -0.59; O 152: 2.20 -1.18 -2.48; O 165: 2.01 -3.00 -0.19; Ga 54: 1.43 -2.74 -1.95", "about_this_form": ["The film doesn't go back once this defect is undone, so its changes include a lasting rearrangement."], "atoms": [{"line": "O 1s of atom 145", "is": "the most changed O within 4 Å", "neighbours_(and_how_many_O_each_metal_has)": "Ga at 1.75 Å (4 O), Ga at 1.76 Å (4 O)", "from_the_defect_Å": 1.56, "in_the_perfect_film": "Ga at 1.83 Å (4 O), Ga at 1.87 Å (4 O), Ga at 1.87 Å (4 O)", "moved_from_there_Å": 1.14, "initial-state_shift_in_r²SCAN_eV": -1.01, "of_which_the_change_from_the_perfect_film_eV": -1.35, "shift_with_the_hole_eV": {"r²SCAN": -0.85, "LAK": -0.85, "HSE06": -0.87}}, {"line": "Ga 2p of atom 55", "is": "the most changed metal within 4 Å", "neighbours": "O at 1.76, 1.82, 1.85 and 1.88 Å; nearest metal Ga at 3.05 Å", "from_the_defect_Å": 2.88, "in_the_perfect_film": "O at 1.86, 1.87, 1.91 and 1.92 Å; nearest metal Ga at 2.93 Å", "moved_from_there_Å": 1.05, "initial-state_shift_in_r²SCAN_eV": -0.54, "of_which_the_change_from_the_perfect_film_eV": -0.91, "shift_with_the_hole_eV": {"r²SCAN": -0.45, "LAK": -0.51, "HSE06": -0.46}}], "other_atoms_within_4_Å": {"columns": "the atom (and its neighbours), its distance from the defect in Å, its initial-state shift in r²SCAN, and the change in that from the perfect film, in eV", "rows": ["Ga 27 (4 O) 2.72 -0.27 -0.20", "Ga 48 (4 O) 2.74 -0.19 -0.22", "O 96 (Ga3) 2.79 0.24 -0.13", "Ga 40 (4 O) 2.88 -0.21 -0.30", "O 122 (Ga3) 2.94 0.09 -0.32", "O 142 (Ga3) 2.98 -0.11 -0.41", "O 77 (InGa2) 2.99 -0.15 -0.10", "O 104 (Ga2) 3.11 -0.36 0.00", "Ga 30 (4 O) 3.36 -0.17 -0.24", "O 85 (In2Ga, was InGa2) 3.38 -0.32 -0.76", "O 152 (Ga3) 3.52 -0.04 -0.22", "O 165 (InGa2) 3.62 -0.03 -0.24", "Ga 54 (4 O) 3.65 -0.27 -0.36"]}, "initial-state_shifts_in_r²SCAN_of_the_cell's_107_O": {"mean_change_from_the_perfect_film_of_the_9_within_4_Å_eV": -0.39, "greatest_eV": {"here": 1.06, "at_the_same_sites_in_the_perfect_film": 0.89}, "number_over_+0.8_eV": {"here": 3, "at_the_same_sites_in_the_perfect_film": 1}}, "rough_addition_to_the_shifts_beside_the_defect_if_it_were_alone,_with_no_background_or_free_carriers,_as_a_point_charge_in_the_film's_calculated_static_permittivity_eV": 0.44, "mean_seconds_for_one_hole_on_16_vCPUs,_with_the_last_two_starting_from_r²SCAN's_orbitals": {"the start in PBEsol": 368, "r²SCAN": 544, "LAK": 592, "HSE06": 3434}, "run_times": ["r²SCAN ground state, with core levels and field gradients, in VASP, 2 runs (179 to 180 atoms): 312 to 735 s each on 16 vCPUs (AMD EPYC, Intel Xeon).", "single points with a core hole in r²SCAN, then LAK, then HSE06, in VASP, 2 runs (179 atoms): 2,355 to 7,525 s each on 16 vCPUs (AMD EPYC, Intel Xeon).", "LAK ground state, with core levels and field gradients, in VASP (179 atoms): 624 s on 16 vCPUs (Intel Xeon).", "HSE06 ground state, with core levels and field gradients, in VASP (179 atoms): 4,108 s on 16 vCPUs (Intel Xeon)."]}